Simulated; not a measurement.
{"formula": "Sr6CuZn", "space_group": "Amm2", "property": "plasma frequency and Fermi velocity", "method": {"name": "r²SCAN", "program": "The DFT code and BoltzTraP2 26.3.1", "known_error": "In our tests on 28 metals, its plasma frequencies missed the measured ones by 13% in the median and were mostly too high, most of all in the magnets Fe and FeSn, at 1.7 and 2.6 times the measured."}, "notes": ["BoltzTraP2 interpolated the bands from 680 irreducible k-points. The sums over the Fermi surface are at 300 K, without spin–orbit coupling. The plasma frequency is Drude's, unscreened. All electrons are taken to have one mean free path λ, which isn't calculated. Correlations that make electrons heavier are left out.", "These are the figures of the magnetic order that is given, and can change much with that order.", "The remaining notes are on the crystal's structure and ground state.", "r²SCAN can give a metal moments that are too large, or that the real one lacks, and can choose the wrong order."], "values": {"plasma_frequency_eV": 1.99, "rms_fermi_velocity_1e5_m_per_s": 2.67, "resistivity_times_mean_free_path_1e-16_ohm_m2": 36.8, "lowest_plasma_frequency_eV": 1.72, "highest_plasma_frequency_eV": 2.26, "resistivity_times_mean_free_path_along_best_axis_1e-16_ohm_m2": 28.3, "resistivity_times_mean_free_path_along_worst_axis_1e-16_ohm_m2": 44.6, "spin_polarisation_of_current_percent": 10}, "structure": {"cell": {"a": 4.318, "b": 11.614, "c": 14.659}, "sites": [["Sr", "2a", 0, 0, 0], ["Sr", "2b", 0.5, 0, 0.2435], ["Sr", "4d", 0, 0.1837, 0.7516], ["Sr", "4e", 0.5, 0.1774, 0.4991], ["Cu", "2a", 0, 0, 0.5923], ["Zn", "2b", 0.5, 0, 0.6683]], "relaxed_in": "r²SCAN", "starting_structure": "a calculated one from the Alexandria database"}, "ground_state": {"method": "r²SCAN", "program": "dft", "energy_above_hull_meV_per_atom": 58, "magnetic_order": "ferrimagnetic"}, "notes_on_the_results": {"notes": ["The plasma frequency is 2.26 eV along b, 1.95 along a and 1.72 along c, with a root mean square of 1.99.", "The resistivity times λ is 28.3 × 10⁻¹⁶ Ω m² along b, 42.1 along a and 44.6 along c, with a harmonic mean of 36.8.", "The mean plasma frequency is 1.47 eV for the spin of the positive moments and 1.33 eV for the spin of the negative moments, which add in squares. In these sums the two spins have 0.51 and 0.47 states per eV and atom, with root-mean-square velocities of 2.75 and 2.58 × 10⁵ m/s. With one relaxation time, the current's spin polarisation is 10%, in favour of the spin of the positive moments."]}, "run_times": {"this_property": ["r²SCAN single point with band energies, 7 runs (8 atoms, 288 k-points, spin-polarised): from 64 s (bands at 113 k-points) to 2.6 min (bands at 320 k-points) on 16 vCPUs, summing to 13 min.", "BoltzTraP2, band interpolation and Boltzmann transport, 4 runs (8 atoms): from 3 s (11 bands, 42 irreducible k-points) to 5 s (11 bands, 680 irreducible k-points) on 4 vCPUs (AMD EPYC), summing to 15 s.", "Together these used 3.4 vCPU-hours."]}}